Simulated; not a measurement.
{"formula": "MoO3", "space_group": "Pnma", "property": "pair of antisites", "of": {"defect": "Mo and O on each other's sites", "ends_as": "another defect, in which an exchanged atom lies far from the site that it was given", "charge": 0}, "method": {"name": "r²SCAN+rVV10 supercell, relaxed in a fixed cell", "program": "dft", "known_error": "It wasn't checked against measurement; in seven tests a larger cell changed it by up to 0.34 eV, and may change it by more where the two atoms aren't neighbours or leave their sites."}, "notes": ["Two nearby atoms of unlike elements, from among Mo and O, were exchanged in a supercell of 128 atoms that repeats every 10.7 Å, and all atoms were relaxed in the fixed cell.", "Only the neutral defect was calculated, though in a crystal with a gap a charged one may cost less.", "An element's sites are numbered in the order in which the structure lists them.", "The remaining notes are on the crystal's structure and ground state.", "A real form can lie above another if it is made at high pressure or temperature. DFT can also misrank two forms, as r²SCAN puts rutile above anatase, and hcp Co above bcc.", "The gap in r²SCAN+rVV10 is typically 20 to 30% too narrow, by our tests."], "caution": "The crystal's structure or ground state is in some doubt; see the notes after the results.", "structure": {"cell": {"a": 13.766, "b": 3.677, "c": 3.907}, "sites": [["Mo", "4c", 0.105, 0.25, 0.0779], ["O", "4c", 0.0889, 0.25, 0.5205], ["O", "4c", 0.2256, 0.25, 0.0345], ["O", "4c", 0.4338, 0.25, 0.4999]], "relaxed_in": "r²SCAN+rVV10", "starting_structure": "a measured one from the Crystallography Open Database"}, "values": {"energy_to_exchange_two_nearby_atoms_eV": 7.71}, "ground_state": {"method": "r²SCAN+rVV10", "program": "dft", "energy_above_hull_meV_per_atom": 24, "magnetic_order": "none"}, "notes_on_the_results": {"notes": ["The cheapest pair that stays exchanged is Mo–O2 (1.67 Å), whose exchange takes 7.71 eV.", "The exchanged O ends 1.0 Å from the site that it was given, so the energy is that of what the swap turns into, and not of a plain pair of antisites. The distances that shorten by 0.4 Å or more, to under 3.6 Å, are 2 Mo–O from 2.77 to 2.00 Å, 1 O–O from 1.74 to 1.27 Å, 3 Mo–O from 2.76 to 2.14 Å, 1 Mo–O from 3.91 to 3.07 Å, 4 Mo–O from 4.06 to 3.46 Å, 2 Mo–O from 4.04 to 3.54 Å and 11 more, which may include new bonds. Besides, 5 O move by 0.7 to 1.1 Å.", "The crystal's gap in r²SCAN+rVV10 is 2.32 eV, and the swap leaves 12.0 electrons in it, about 0.5 eV above the valence band (from 0.2 to 0.8 eV in this cell), and 2.0 electrons in it, about 1.8 eV above the valence band. Further filled levels lie up to about 0.2 eV above the valence band.", "A learned potential (PET-OMat) gave DFT its first guess, and found no other low minimum by pushing the atoms around this pair, leaving aside any in which it goes back. Mo–O1 (2.19 Å) and Mo–O3 (2.38 Å) don't count, since on relaxing one of the two atoms goes back to its own site. Mo–O1 (1.74 Å) and Mo–O3 (1.94 Å) don't count, since in that potential one of the two atoms goes back to its own site. The relaxation kept any symmetry that the pair has, which may be all that stops its atoms from going back.", "The remaining notes are on the crystal's structure and ground state.", "The crystal lies 24 meV per atom above another structure of this formula, in space group P2_1/c."]}, "run_times": {"this_property": ["The learned potential PET-OMat, relaxations of a supercell with an antisite pair, 2 runs (128 atoms): 2.8 min (2 defect positions) and 3.8 min (3 defect positions) on 16 vCPUs (AMD EPYC).", "r²SCAN+rVV10 relaxation in a fixed cell, 5 runs (128 atoms, 4 k-points): from 3.0 min (4 steps) to 31 min (34 steps) on 16 vCPUs, summing to 86 min.", "r²SCAN+rVV10 single point, 6 runs (128 atoms): from 2.4 min to 8.5 min (both of those: 4 k-points, spin-polarised) on 16 vCPUs, summing to 26 min.", "r²SCAN+rVV10 single point, 2 runs (16 atoms): 9 s (32 k-points) and 19 s (128 k-points) on 4 vCPUs (AMD EPYC).", "Together these used 32 vCPU-hours.", "Its runs, timed or not, include those on the perfect crystal."]}}